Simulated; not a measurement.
{"formula": "AcSbBr6", "space_group": "C2/m", "property": "effective masses", "method": {"name": "r²SCAN+rVV10 without spin–orbit coupling or phonons, as the bare bands' conductivity masses, averaged over each edge's carriers at 300 K", "program": "The DFT code and BoltzTraP2 26.3.1", "known_error": "In our tests against HSE06 with spin–orbit coupling, r²SCAN's mean masses were 8% off for the electrons of 12 semiconductors and 13% off for the holes of nine, which were mostly too light."}, "notes": ["A carrier's mass is the harmonic mean over directions.", "The distance to the next band is the least at one k-point, among the states within 0.1 eV of the edge.", "Spin–orbit coupling on its heavy atoms can change the masses markedly.", "Coordinates of k are in the reciprocal axes of the conventional cell.", "The remaining notes are on the crystal's structure and ground state.", "The gap of a halide in r²SCAN+rVV10 is typically 25 to 35% too narrow, by our tests.", "With spin–orbit coupling a gap in r²SCAN+rVV10 is usually too narrow, so it needn't be nearer the real one than the gap without."], "values": {"electron_mass_mₑ": 0.44, "electron_masses_by_direction_mₑ": {"along [10−1]": 0.15, "along b": 6.6, "along [101]": 11}, "electron_mass_within_layers_mₑ": 0.3, "electron_density_of_states_mass_mₑ": 2.7, "effective_density_of_conduction_states_at_300_K_per_cm3": 1.1e+20, "conduction_bottom_at": "near k = (0.33, 1, −0.17)", "distance_to_the_next_conduction_band_eV": 0.24, "hole_mass_mₑ": 0.85, "hole_masses_by_direction_mₑ": {"at 4° from [10−1]": 0.5, "at 3° from [101]": 0.82, "along b": 3.5}, "hole_mass_within_layers_mₑ": 0.62, "hole_density_of_states_mass_mₑ": 1.6, "effective_density_of_valence_states_at_300_K_per_cm3": 4.9e+19, "valence_top_at": "zone-boundary point k = (0, 0, 0.5)", "distance_to_the_next_valence_band_eV": 0.7}, "structure": {"cell": {"a": 7.274, "b": 11.612, "c": 7.183, "beta": 106.4}, "sites": [["Ac", "2a", 0, 0, 0], ["Sb", "2d", 0, 0.5, 0.5], ["Br", "4i", 0.2423, 0, 0.7235], ["Br", "8j", 0.2209, 0.3303, 0.742]], "relaxed_in": "r²SCAN+rVV10", "starting_structure": "a calculated one from the Alexandria database"}, "ground_state": {"method": "r²SCAN+rVV10", "program": "dft", "energy_above_hull_meV_per_atom": 124, "magnetic_order": "none"}, "run_times": {"this_property": ["r²SCAN+rVV10 single point with band energies, 6 runs (8 atoms, 30 k-points): from 10 s (bands at 60 k-points) to 44 s (bands at 320 k-points) on 16 vCPUs (Intel Xeon), summing to 2.3 min.", "r²SCAN+rVV10 single point with band energies (8 atoms, 30 k-points, bands at 2 k-points): 30 s on 4 vCPUs (Intel Xeon).", "BoltzTraP2, band interpolation and Boltzmann transport (8 atoms, 3 bands, 784 irreducible k-points): 34 s on 4 vCPUs (AMD EPYC).", "Together these used 41 vCPU-minutes."]}}